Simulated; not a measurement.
{"formula": "Tl3Cd2SnF9", "space_group": "P-3m1", "property": "relaxed structure and formation energy", "method": {"name": "r²SCAN", "program": "our DFT code", "known_error": "On oxides and halides in our tests, it missed measured formation enthalpies by 0.07 eV per atom and volumes by 1% on average. Its competing phases and elements may have used any of our builds. Put on one zero, their energies agreed within 0.13 meV per atom in nine of ten, but about one magnetic run in fifty ended in another state."}, "notes": ["A learned potential took the relaxation's first steps, and DFT finished it. No distortion of lower symmetry was looked for, except any that an order of spins or orbitals brings, so the crystal may be unstable against one.", "The values with spin–orbit coupling rest on a further run, with no atom moved. All the others leave it out. In our tests on six compounds, our DFT code and VASP differed by 0.01 eV per atom on average in the coupling's effect on the formation energy.", "The hull is built from a list of measured and predicted phases of these elements, in the same method. Most of those were relaxed by a learned potential and then loosely by DFT, which in a few left the potential's cell as it was.", "Without spin–orbit coupling, which lowers free atoms of Tl, Pb, Bi and Po, the cohesive energy is too high.", "A label such as Tl1 counts that element's sites, in the structure's order.", "The formation energy is relative to hcp Tl, hcp Cd, grey Sn and F₂ molecules.", "Our list of phases has no other structure of this formula, so none was compared.", "Without spin–orbit coupling, the gap in r²SCAN of a halide of Tl or Pb is typically about 10% too narrow.", "With spin–orbit coupling a gap in r²SCAN is usually too narrow, so it needn't be nearer the real one than the gap without."], "values": {"formation_energy_eV_per_atom": -2.191, "energy_above_hull_meV_per_atom": 62, "cohesive_energy_eV_per_atom": 3.49, "band_gap_eV": 2.41, "gap_is_direct": true, "least_direct_gap_eV": 2.41, "density_g_per_cm3": 6.84, "volume_Å3_per_atom": 18.26, "magnetic_order": "none", "formation_energy_with_spin_orbit_eV_per_atom": -2.147, "band_gap_with_spin_orbit_eV": 2.21, "least_direct_gap_with_spin_orbit_eV": 2.21, "dimensions_of_bonding": 3, "is_polar": false, "nearest_neighbours_Å": {"Cd–F": 2.19, "Sn–F": 2.34, "Tl–F": 2.9}, "neighbours": {"Tl1": "12 F (6 at 3.05 and 6 at 3.14 Å) [TlF₁₂ cuboctahedron]", "Tl2": "9 F (3 at 2.90 and 6 at 3.15 Å) [3 more F at 3.76 Å]", "Cd": "6 F (3 at 2.19 and 3 at 2.25 Å) [CdF₆ octahedron, angles 88 to 95°]", "Sn": "6 F at 2.34 Å [SnF₆ octahedron, angles 82 to 98°]", "F1": "2 Cd at 2.25 Å (180° apart) and 4 Tl (2 at 2.90 and 2 at 3.14 Å)", "F2": "1 Cd at 2.19 Å, 1 Sn at 2.34 Å (Cd–F–Sn 171°) and 3 Tl (1 at 3.05 and 2 at 3.15 Å)"}, "shortest_distances_of_other_pairs_Å": {"Tl–Cd": 3.6}, "lowest_mixture_of_other_formulas": [{"formula": "TlCdF3", "space_group": "Pbam", "share_of_atoms": 0.667, "formation_energy_eV_per_atom": -2.26, "structure_is_from": "the Materials Project"}, {"formula": "TlSnF3", "space_group": "Cc", "share_of_atoms": 0.333, "formation_energy_eV_per_atom": -2.239, "structure_is_from": "the Materials Project"}], "energy_above_that_mixture_meV_per_atom": 62}, "structure": {"cell": {"a": 6.276, "c": 8.029}, "sites": [["Tl", "1a", 0, 0, 0], ["Tl", "2d", "1/3", "2/3", 0.2825], ["Cd", "2d", "1/3", "2/3", 0.8343], ["Sn", "1b", 0, 0, 0.5], ["F", "3e", 0.5, 0, 0], ["F", "6i", 0.1627, 0.8373, 0.6904]], "relaxed_in": "r²SCAN", "before_relaxation": {"source": "a calculated one from the Alexandria database", "space_group": "P-3m1", "cell": {"a": 6.423, "c": 8.084}, "sites": [["Tl", "1a", 0, 0, 0], ["Tl", "2d", "1/3", "2/3", 0.2856], ["Cd", "2d", "1/3", "2/3", 0.8328], ["Sn", "1b", 0, 0, 0.5], ["F", "3e", 0.5, 0, 0], ["F", "6i", 0.1641, 0.8359, 0.6856]]}}, "notes_on_the_results": {"notes": ["Through its 12 F, Tl1 shares faces with 6 Tl, 6 Cd and 2 Sn, and corners with 6 Tl. Through its 9 F, Tl2 shares faces with 3 Tl and 4 Cd, edges with 3 Sn, and corners with 9 Tl. Through its 6 F, Cd shares faces with 7 Tl, and corners with 3 Cd (Cd–F–Cd 180°) and 3 Sn. Through its 6 F, Sn shares faces with 2 Tl, edges with 6 Tl, and corners with 6 Cd.", "No moments survive from a start with parallel spins.", "The band gap is direct, at a point near k = (0.31, 0.31, 0.5). Here k is in the reciprocal axes of the conventional cell."]}, "run_times": {"relaxation_and_ground_state": ["The learned potential PET-MAD, first guess at the structure, which DFT may not use (15 atoms): 17 s on 4 vCPUs (AMD EPYC).", "Our DFT code, r²SCAN single point, 2 runs (15 atoms, 36 k-points): 6 s and 16 s (spin-polarised) on 4 vCPUs (Intel Xeon).", "Our DFT code, r²SCAN relaxation (15 atoms, 36 k-points, 8 steps): 23 s on 4 vCPUs (Intel Xeon).", "Our DFT code, r²SCAN relaxation (15 atoms, 144 k-points, 2 steps): 5 s on 16 vCPUs (Intel Xeon).", "Our DFT code, r²SCAN single point with band energies, 3 runs (15 atoms, 36 k-points): from 15 s (bands at 16 k-points) to 25 s (bands at 47 k-points) on 4 vCPUs (Intel Xeon), summing to 56 s.", "Our DFT code, r²SCAN+SOC single point with band energies, 2 runs (15 atoms, 36 k-points): 12 s (with a search for the band edges over many further k-points) and 14 s (bands at 9 k-points) on 16 vCPUs (Intel Xeon).", "Together these used 16 vCPU-minutes."]}}